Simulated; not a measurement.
{"formula": "ScNi", "space_group": "Pm-3m", "property": "relaxed structure and ground state", "method": {"name": "r²SCAN", "program": "ABINIT 10.8.3", "in_general": "The crystal is relaxed with density functional theory in ABINIT, a plane-wave PAW code, using r²SCAN, a meta-GGA functional, with spin. DFT starts from a learned potential's guess (PET-MAD or PET-OMat) where that lies near the starting structure, and from the starting structure too where the guess goes far. A few collinear magnetic orders are tried wherever a moment survives, and the relaxation keeps the starting symmetry unless such an order lowers it. All this is at 0 K, for perfectly ordered crystals, without zero-point energy, spin–orbit coupling, a Hubbard U or long-range dispersion forces. ABINIT's PAW files are the JTH set, which was made with PBE."}, "values": {"volume_Å3_per_atom": 15.62, "density_g_per_cm3": 5.51, "formation_energy_eV_per_atom": -0.476, "band_gap_eV": 0.0, "magnetic_order": "none"}, "structure": {"cell": {"a": 3.149}, "sites": [["Sc", "1a", 0, 0, 0], ["Ni", "1b", 0.5, 0.5, 0.5]], "relaxed_in": "r²SCAN", "starting_structure": "a measured one from the Crystallography Open Database", "before_relaxation": {"space_group": "Pm-3m", "cell": {"a": 3.171}, "sites": [["Sc", "1a", 0, 0, 0], ["Ni", "1b", 0.5, 0.5, 0.5]]}}, "measured": ["Measured at an unlisted temperature: a = 3.171 Å (Transactions of the Metallurgical Society of AIME 224, 1082, 1962; COD 1523178). The relaxed volume is 2.1% smaller."], "notes_on_the_results": {"notes": ["Relaxed ScNi: space group Pm-3m, 2 atoms in the primitive cell, 15.62 Å³ per atom, 5.51 g/cm³", "Neighbours: Sc has 8 Ni at 2.73 Å and 6 Sc at 3.15 Å. Ni has 8 Sc at 2.73 Å and 6 Ni at 3.15 Å.", "Formation energy: −0.476 eV per atom, from hcp Sc (space group P6_3/mmc, ferromagnetic in r²SCAN, unlike the real metal; the moments lower it by about 40 meV per atom) and ferromagnetic fcc Ni (space group Fm-3m).", "Magnetism: no moments. No lower state came from starting with parallel or opposed spins. The first, coarse run had moments, which died in the relaxation.", "Band gap (r²SCAN): none, so it is a metal. The density of states at the Fermi level, averaged over about 0.1 eV, is 0.64 per eV per atom."]}, "run_times": {"this_calculation": ["ABINIT, r²SCAN single point, 10 runs (light settings): from 34 s (2 atoms, 1,458 k-points) to 4.2 min (4 atoms, 864 k-points, spin-polarised) on 16 vCPUs (AMD EPYC), summing to 16 min.", "The learned potential PET-OMat, finite-difference Hessian to precondition DFT's relaxation, 3 runs (2 atoms): 5 to 6 s each on 4 vCPUs (AMD EPYC), summing to 17 s.", "ABINIT, r²SCAN relaxation, 3 runs (2 atoms, 2 steps): from 89 s (3,456 k-points) to 2.1 min (1,458 k-points, spin-polarised) on 16 vCPUs (AMD EPYC), summing to 5.5 min.", "ABINIT, r²SCAN single point with band energies (2 atoms, 1,372 k-points, bands at 140 k-points): 45 s on 16 vCPUs (AMD EPYC).", "Together these used 6.1 vCPU-hours."]}}